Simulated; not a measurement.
{"formula": "Au2ZnAl", "space_group": "C2/m", "property": "relaxed structure and formation energy", "method": {"name": "r²SCAN", "program": "our DFT code", "known_error": "On alloys and other crystals with few anions or none in our tests, it missed measured formation enthalpies by 0.05 eV per atom and volumes by 1.5% on average. Its competing phases and elements may have used any of our builds. Put on one zero, their energies agreed within 0.13 meV per atom in nine of ten, but about one magnetic run in fifty ended in another state."}, "notes": ["A learned potential took the relaxation's first steps, and DFT finished it. No distortion of lower symmetry was looked for, except any that an order of spins or orbitals brings, so the crystal may be unstable against one.", "The values with spin–orbit coupling rest on a further run, with no atom moved. All the others leave it out. In our tests on six compounds, our DFT code and VASP differed by 0.01 eV per atom on average in the coupling's effect on the formation energy.", "The hull is built from a list of measured and predicted phases of these elements, in the same method. Most of those were relaxed by a learned potential and then loosely by DFT, which in a few left the potential's cell as it was.", "In our tests the cohesive energies of 22 transition metals missed by 0.4 eV per atom on average, and a compound carries its elements' errors in proportion.", "The states at the Fermi level are averaged over about 0.1 eV.", "The formation energy is relative to fcc Au, hcp Zn and fcc Al."], "structure": {"cell": {"a": 9.149, "b": 6.087, "c": 4.552, "beta": 93.65}, "sites": [["Au", "8j", 0.1391, 0.2439, 0.2288], ["Zn", "4i", 0.3948, 0, 0.2733], ["Al", "4i", 0.116, 0, 0.7305]], "relaxed_in": "r²SCAN", "before_relaxation": {"source": "a calculated one from the Alexandria database", "space_group": "C2/m", "cell": {"a": 9.032, "b": 6.494, "c": 4.482, "beta": 94.23}, "sites": [["Au", "8j", 0.1335, 0.2363, 0.2349], ["Zn", "4i", 0.3935, 0, 0.2641], ["Al", "4i", 0.1268, 0, 0.7357]]}}, "values": {"formation_energy_eV_per_atom": -0.261, "energy_above_hull_meV_per_atom": 60, "cohesive_energy_eV_per_atom": 3.24, "band_gap_eV": 0.0, "states_at_fermi_level_per_eV_per_atom": 0.22, "unenhanced_sommerfeld_coefficient_mJ_per_K2_per_mol_of_atoms": 0.53, "density_g_per_cm3": 12.77, "volume_Å3_per_atom": 15.81, "magnetic_order": "none", "formation_energy_with_spin_orbit_eV_per_atom": -0.279, "band_gap_with_spin_orbit_eV": 0.0, "states_at_fermi_level_with_spin_orbit_per_eV_per_atom": 0.23, "dimensions_of_bonding": 3, "is_polar": false, "nearest_neighbours_Å": {"Au–Al": 2.71, "Zn–Zn": 2.73}, "neighbours": {"Au": "4 Al at 2.71 to 2.78 Å, 4 Zn (1 at 2.74, 2 at 2.77 and 1 at 2.78 Å) and 5 Au at 2.97 to 3.18 Å", "Zn": "2 Zn at 2.73 and 3.24 Å, 8 Au (2 at 2.74, 4 at 2.77 and 2 at 2.78 Å) and 2 Al at 3.05 Å", "Al": "8 Au at 2.71 to 2.78 Å, 1 Al at 2.89 Å and 2 Zn at 3.05 Å"}, "lowest_mixture_of_other_formulas": [{"formula": "Au2Zn2Al", "space_group": "P2_1/m", "share_of_atoms": 0.536, "formation_energy_eV_per_atom": -0.313, "structure_is_from": "our own calculations"}, {"formula": "Au7Al4", "space_group": "P2_1/m", "share_of_atoms": 0.393, "formation_energy_eV_per_atom": -0.349, "structure_is_from": "our own calculations"}, {"formula": "AuZn", "space_group": "P2_13", "share_of_atoms": 0.071, "formation_energy_eV_per_atom": -0.232, "structure_is_by_analogy": true}], "energy_above_that_mixture_meV_per_atom": 60}, "notes_on_the_results": {"notes": ["Another structure of this formula, one from Alexandria in space group P4mm, lies 49 meV per atom below the crystal. That structure has a formation energy of −0.310 eV per atom and 16.4 Å³ per atom, and is listed with 4 atoms in its primitive cell. On its own mesh of k-points, that structure's gap is zero in r²SCAN.", "The AuZn in the mixture lies 10 meV per atom below a measured form, which is in space group Pm-3m (COD 1510322).", "No lower state came from starting with parallel spins."]}, "run_times": {"relaxation_and_ground_state": ["The learned potential PET-MAD, first guess at the structure, which DFT may not use (8 atoms): 9 s on 4 vCPUs (AMD EPYC).", "Our DFT code, r²SCAN single point, 4 runs (8 atoms): from 6 s (256 k-points, light settings) to 12 s (256 k-points, spin-polarised, light settings) on 4 vCPUs (AMD EPYC), summing to 41 s.", "Our DFT code, r²SCAN single point (8 atoms, 720 k-points): 11 s on 16 vCPUs (Intel Xeon).", "Our DFT code, r²SCAN relaxation, 2 runs (8 atoms): 25 s (324 k-points, 13 steps) and 30 s (720 k-points, 7 steps) on 16 vCPUs (Intel Xeon).", "Our DFT code, r²SCAN single point with band energies (8 atoms, 392 k-points, bands at 476 k-points): 17 s on 16 vCPUs (Intel Xeon).", "Our DFT code, r²SCAN single point with density of states (8 atoms, 189 k-points, 1,512-point k-mesh for the density of states): 14 s on 16 vCPUs (Intel Xeon).", "Our DFT code, r²SCAN+SOC single point with density of states (8 atoms, 189 k-points, 1,512-point k-mesh for the density of states): 31 s on 16 vCPUs (AMD EPYC).", "Together these used 37 vCPU-minutes."]}}